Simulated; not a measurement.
{"formula": "AgCuF6", "space_group": "R-3", "property": "effective masses", "method": {"name": "r²SCAN without spin–orbit coupling or phonons, as the bare bands' conductivity masses, averaged over each edge's carriers at 300 K", "program": "The DFT code and BoltzTraP2 26.3.1", "known_error": "We have no test on magnets, whose masses depend strongly on the functional."}, "notes": ["A carrier's mass is the harmonic mean over directions.", "The distance to the next band is the least at one k-point, among the states within 0.1 eV of the edge.", "A density-of-states mass is that of one band with both spins which would hold as many carriers.", "The moments are held in their order, which a real crystal may have lost at 300 K. Another order, even of nearly the same energy, can halve or double a heavy mass.", "Coordinates of k are in the reciprocal axes of the conventional cell.", "The remaining notes are on the crystal's structure and ground state.", "r²SCAN can choose the wrong magnetic order, or give one to a crystal that really has none."], "caution": "Some of these results are doubtful; see the notes after them.", "values": {"electron_mass_mₑ": 2.6, "electron_masses_by_direction_mₑ": {"in the ab plane": 4.0, "along c": 1.5}, "electron_density_of_states_mass_mₑ": 7.7, "effective_density_of_conduction_states_at_300_K_per_cm3": 5.3e+20, "conduction_bottom_at": "near k = (0.12, 0.21, 0.91)", "distance_to_the_next_conduction_band_of_its_spin_eV": 0.0, "distance_to_the_conduction_bottom_of_the_other_spin_eV": 0.28, "hole_mass_mₑ": 2.2, "hole_masses_by_direction_mₑ": {"in the ab plane": 1.9, "along c": 2.9}, "hole_density_of_states_mass_mₑ": 3.7, "effective_density_of_valence_states_at_300_K_per_cm3": 1.8e+20, "valence_top_at": "zone-boundary point k = (0.5, 0, 0.5)", "distance_to_the_next_valence_band_of_its_spin_eV": 0.07, "distance_to_the_valence_top_of_the_other_spin_eV": 0.48}, "structure": {"cell": {"a": 5.025, "c": 13.686}, "sites": [["Ag", "3a", 0, 0, 0], ["Cu", "3b", 0, 0, 0.5], ["F", "18f", 0.018, 0.3738, 0.246]], "relaxed_in": "r²SCAN", "starting_structure": "a calculated one from the Open Quantum Materials Database"}, "ground_state": {"method": "r²SCAN", "program": "dft", "energy_above_hull_meV_per_atom": 1, "magnetic_order": "ferrimagnetic"}, "notes_on_the_results": {"notes": ["HSE06 puts the conduction bottom at zone-boundary point k = (0, 0.5, 1), so the electrons' masses may differ from these.", "The gap of these bands, 1.02 eV, is well under HSE06's, 2.55, but HSE06 can overstate the gaps of such compounds, so either may be the nearer.", "The remaining notes are on the crystal's structure and ground state.", "The crystal's relaxation began in space group P-1 with 8 atoms in the primitive cell, and ended within 0.03 Å of the higher symmetry of space group R-3.", "Without a U, the gap in r²SCAN of a compound with moments on an open d shell can be several times too narrow."]}, "run_times": {"this_property": ["r²SCAN single point with band energies, 5 runs (8 atoms, 432 k-points, spin-polarised): from 8 s (bands at 294 k-points) to 14 s (bands at 320 k-points) on 16 vCPUs (AMD EPYC), summing to 60 s.", "r²SCAN single point with band energies (8 atoms, 432 k-points, bands at 1 k-point, spin-polarised): 21 s on 4 vCPUs (AMD EPYC).", "BoltzTraP2, band interpolation and Boltzmann transport (8 atoms, 7 bands, 617 irreducible k-points): 13 s on 4 vCPUs (AMD EPYC).", "Together these used 18 vCPU-minutes."]}}